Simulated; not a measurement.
{"series": "Capture at the (-2/-3) level of H_i in α-Al₂O₃, alone and with a neighbouring defect", "what_changes": "the neighbour", "about": "These values are gathered from the members' own records, and the series may have further members that aren't given here. A pair of members is compared in the methods that have both. The methods disagree on it if two put it in opposite orders, each by more than any stated margin, and it's otherwise too close to tell if one is within that margin. Signs are counted likewise. A percentage is null where the mean size is within the margin. Agreement between methods doesn't show that they're right.", "quantities": [{"quantity": "the level above the valence band, in eV", "methods_and_checks": ["DFT, in supercells of 120 to 224 sites, with the screened hybrid HSE06, r²SCAN with 1/ε∞ of exact exchange (DD-r²SCAN), the middle-range hybrid HISS and plain r²SCAN. Each has its own band edges and its own curves, along the line between the two charges' minima. A small v is a vacancy. HSE06's levels passed their lab check, missing 55 measured ones, mostly in Si, Ge and GaN, by 0.13 eV on average (10% of the gap), while HISS's and r²SCAN's failed it. HSE06's differences within a host missed by 0.14 eV, nearly their own mean size, its only three in oxides were about 0.4 eV too shallow, and no gate oxide or silicon nitride was checked."], "members": [{"member": "v_O–H_i", "note": "-2 is never the stable charge. Its own record has further notes.", "HSE06": 7.78, "DD-r²SCAN": 9.02, "HISS": 8.54, "r²SCAN": 7.11}, {"member": "H_i–O_i", "note": "-2 is never the stable charge. Its own record has further notes.", "HSE06": 5.22, "DD-r²SCAN": 6.36, "HISS": 5.87, "r²SCAN": 4.48}], "agreement": {"margin": 0.03, "all methods": {"on_each_member's_sign": {"agree": 2, "disagree": 0}, "on_each_pair's_order": {"agree": 1, "disagree": 0}}, "DD-r²SCAN against HSE06": {"on_each_member's_sign": {"agree": 2, "disagree": 0}, "on_each_pair's_order": {"agree": 1, "disagree": 0}, "mean_difference": 1.19, "mean_absolute_difference_as_percent_of_the_mean_size": 18.3, "mean_absolute_difference_in_changes_between_members_as_percent_of_their_mean_size": 3.9}, "HISS against HSE06": {"on_each_member's_sign": {"agree": 2, "disagree": 0}, "on_each_pair's_order": {"agree": 1, "disagree": 0}, "mean_difference": 0.705, "mean_absolute_difference_as_percent_of_the_mean_size": 10.8, "mean_absolute_difference_in_changes_between_members_as_percent_of_their_mean_size": 4.3}, "r²SCAN against HSE06": {"on_each_member's_sign": {"agree": 2, "disagree": 0}, "on_each_pair's_order": {"agree": 1, "disagree": 0}, "mean_difference": -0.705, "mean_absolute_difference_as_percent_of_the_mean_size": 10.8, "mean_absolute_difference_in_changes_between_members_as_percent_of_their_mean_size": 2.7}}}, {"quantity": "the mean of the two charges' relaxation energies, in eV", "methods_and_checks": ["DFT, in supercells of 120 to 224 sites, with the screened hybrid HSE06, r²SCAN with 1/ε∞ of exact exchange (DD-r²SCAN), the middle-range hybrid HISS and plain r²SCAN. Each has its own band edges and its own curves, along the line between the two charges' minima. A small v is a vacancy. These missed their lab check: 20 in HSE06, mostly in GaN, were too large by 0.17 eV on average (53% of their mean), as an offset and not a factor, though changes within a host were good to 28%."], "members": [{"member": "v_O–H_i", "note": "-2 is never the stable charge. Its own record has further notes.", "HSE06": 1.6, "DD-r²SCAN": 1.7, "HISS": 1.72, "r²SCAN": 1.58}, {"member": "H_i–O_i", "note": "-2 is never the stable charge. Its own record has further notes.", "HSE06": 2.4, "DD-r²SCAN": 2.63, "HISS": 2.65, "r²SCAN": 2.32}], "agreement": {"margin": 0.03, "all methods": {"on_each_member's_sign": {"agree": 2, "disagree": 0}, "on_each_pair's_order": {"agree": 1, "disagree": 0}}, "DD-r²SCAN against HSE06": {"on_each_member's_sign": {"agree": 2, "disagree": 0}, "on_each_pair's_order": {"agree": 1, "disagree": 0}, "mean_difference": 0.165, "mean_absolute_difference_as_percent_of_the_mean_size": 8.2, "mean_absolute_difference_in_changes_between_members_as_percent_of_their_mean_size": 16.3}, "HISS against HSE06": {"on_each_member's_sign": {"agree": 2, "disagree": 0}, "on_each_pair's_order": {"agree": 1, "disagree": 0}, "mean_difference": 0.185, "mean_absolute_difference_as_percent_of_the_mean_size": 9.2, "mean_absolute_difference_in_changes_between_members_as_percent_of_their_mean_size": 16.3}, "r²SCAN against HSE06": {"on_each_member's_sign": {"agree": 2, "disagree": 0}, "on_each_pair's_order": {"agree": 1, "disagree": 0}, "mean_difference": -0.05, "mean_absolute_difference_as_percent_of_the_mean_size": 2.5, "mean_absolute_difference_in_changes_between_members_as_percent_of_their_mean_size": 7.5}}}, {"quantity": "the classical barrier to capturing an electron, in eV, where the level is in the gap and the curves give one under 2.5", "methods_and_checks": ["DFT, in supercells of 120 to 224 sites, with the screened hybrid HSE06, r²SCAN with 1/ε∞ of exact exchange (DD-r²SCAN), the middle-range hybrid HISS and plain r²SCAN. Each has its own band edges and its own curves, along the line between the two charges' minima. A small v is a vacancy. These missed their lab check: half of 16 in HSE06 were 0.12 to 2.3 eV where the measured activation energy is under 0.09, so a high one doesn't show that the real capture is slow."], "members": [{"member": "v_O–H_i", "note": "-2 is never the stable charge. Its own record has further notes.", "DD-r²SCAN": 0.06}, {"member": "H_i–O_i", "note": "-2 is never the stable charge. Its own record has further notes.", "HSE06": 0.03, "r²SCAN": 0.01}]}]}